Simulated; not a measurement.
{"formula": "LaAuOS", "space_group": "P2_1", "property": "band gap", "method": {"name": "HSE06, without phonons or spin–orbit coupling, but for the values that name the coupling", "program": "dft", "known_error": "In our tests on 150 semiconductors to which it gave 1 to 4 eV, HSE06 missed the measured gap by 0.3 eV on average, and was up to about 1 eV too narrow in ionic ones."}, "notes": ["The change that spin–orbit coupling makes to the gap is from HSE06 made self-consistent with it.", "In our tests on 16 gaps under 4 eV, HSE06 with the coupling was 0.2 eV narrower than measured on average, and it can be 1 eV narrower in an ionic crystal.", "Coordinates of k are in the reciprocal axes of the conventional cell."], "values": {"band_gap_eV": 3.23, "gap_type": "indirect", "valence_top_at": "zone-boundary point k = (0.5, 0.5, 0)", "conduction_bottom_at": "Γ", "least_direct_gap_eV": 3.44, "least_direct_gap_at": "Γ", "band_gap_with_spin_orbit_eV": 3.13, "least_direct_gap_with_spin_orbit_eV": 3.28}, "structure": {"cell": {"a": 5.921, "b": 5.921, "c": 11.137, "beta": 96.64}, "sites": [["La", "2a", 0.0203, -0.0028, 0.1068], ["La", "2a", 0.4769, 0, 0.8933], ["Au", "2a", 0.1994, 0.3157, 0.4915], ["Au", "2a", 0.5, 0.0612, 0.2907], ["O", "2a", 0.2496, 0.7458, 0.0003], ["O", "2a", 0.2498, 0.2458, 0.997], ["S", "2a", 0.2159, 0.3399, 0.2877], ["S", "2a", 0.2206, 0.2874, 0.6978]], "relaxed_in": "r²SCAN", "starting_structure": "a calculated one from the Open Quantum Materials Database"}, "ground_state": {"method": "r²SCAN", "program": "dft", "energy_above_hull_meV_per_atom": 87, "band_gap_eV": 2.47, "band_gap_with_spin_orbit_eV": 2.41, "magnetic_order": "none"}, "notes_on_the_results": {"notes": ["The remaining notes are on the crystal's structure and ground state.", "The crystal lies 87 meV per atom above another structure of this formula, one from OQMD in space group Cmme."]}, "run_times": {"this_property": ["HSE06 single point with band energies, 2 runs (16 atoms): 15 s (12 k-points, bands at 1 k-point) and 32 s (24 k-points, bands at 5 k-points) on 16 vCPUs (AMD EPYC).", "HSE06+SOC single point with band energies (16 atoms, 12 k-points, bands at 1 k-point): 72 s on 32 vCPUs (AMD EPYC).", "Together these used 51 vCPU-minutes."]}}